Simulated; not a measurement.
{"formula": "SrAuTeO6", "space_group": "C2", "property": "band gap", "method": {"name": "HSE06, without phonons or spin–orbit coupling, but for the values that name the coupling", "program": "dft", "known_error": "We have no test on such magnets, and in our tests on 44 magnetic insulators of 3d metals HSE06 missed the measured gap by 0.7 eV on average."}, "notes": ["Whether the gap is direct is judged in the zone of the magnetic cell, which is twice as large as the crystal's primitive cell and folds its bands.", "That is with the moments along c, and is only an estimate, since a magnet's band edges may be other states in the two methods.", "The remaining notes are on the crystal's structure and ground state.", "r²SCAN can choose the wrong magnetic order, or give one to a crystal that really has none."], "values": {"band_gap_eV": 2.0, "gap_type": "indirect", "least_direct_gap_eV": 2.09, "band_gap_with_spin_orbit_eV": 1.96, "sizes_of_the_largest_moments_within_atomic_spheres_μB": {"Au": 0.34, "O": 0.23}}, "structure": {"cell": {"a": 5.429, "b": 9.096, "c": 5.359, "beta": 91.46}, "sites": [["Sr", "2a", 0, 0, 0], ["Au", "2b", 0, 0.6715, 0.5], ["Te", "2b", 0, 0.3366, 0.5], ["O", "4c", 0.129, 0.5008, 0.7012], ["O", "4c", 0.1546, 0.2026, 0.725], ["O", "4c", 0.1963, 0.8279, 0.6903]], "relaxed_in": "r²SCAN", "starting_structure": "a calculated one from the Alexandria database"}, "ground_state": {"method": "r²SCAN", "program": "dft", "energy_above_hull_meV_per_atom": 78, "band_gap_eV": 0.91, "band_gap_with_spin_orbit_eV": 0.87, "magnetic_order": "antiferromagnetic"}, "notes_on_the_results": {"notes": ["The gap with spin–orbit coupling is HSE06's, less the 0.04 eV that the coupling takes from the gap in r²SCAN on this structure."]}, "run_times": {"this_property": ["HSE06 single point with band energies (18 atoms, 32 k-points, bands at 5 k-points, spin-polarised): 93 s on 16 vCPUs (AMD EPYC)."]}}